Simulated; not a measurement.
{"formula": "ZnTe", "space_group": "P6_3mc", "property": "refractive index and optical absorption", "method": {"name": "r²SCAN with spin–orbit coupling, by independent particles, with the shift that would give HSE06's gap without the coupling, and without excitons, local fields or phonons", "program": "dft", "known_error": "In our tests it missed 15 measured gaps of compounds of Tl, Pb or Bi by 0.4 eV on average, mostly too low, and eight refractive indices were 4% too high."}, "notes": ["Each transition is smeared by 0.1 eV, which limits how well an onset is placed.", "The onsets share the error of HSE06's gap. In our tests on 150 semiconductors to which it gave 1 to 4 eV, HSE06 missed the measured gap by 0.3 eV on average, and was up to about 1 eV too narrow in ionic ones.", "The remaining notes are on the crystal's structure and ground state.", "A crystal with this formula and space group has been made, but this one began from another, predicted structure, and needn't have the same arrangement of atoms.", "The gap in r²SCAN+rVV10 is typically 20 to 30% too narrow, by our tests.", "With spin–orbit coupling a gap in r²SCAN+rVV10 is usually too narrow, so it needn't be nearer the real one than the gap without."], "caution": "Some of these results are doubtful; see the notes after them.", "values": {"refractive_index_at_long_wavelengths": 2.72, "electronic_permittivity": 7.42, "refractive_index_at_589_nm": 3.04, "birefringence_at_long_wavelengths": 0.005, "birefringence_at_589_nm": 0.004, "abbe_number": null, "onset_of_direct_absorption_at_1_per_μm_eV": 2.16, "onset_above_band_gap_eV": 0.1, "onset_of_direct_absorption_at_10_per_μm_eV": 3.26, "direct_absorption_at_589_nm_per_μm": 0.6, "efficiency_of_an_ideal_solar_cell_0.5_μm_thick_by_direct_absorption_percent": 18.5}, "measured": ["Measured on ZnTe (F-43m): electronic permittivity 7.28 (300 K).", "Measured on ZnTe (F-43m): electronic permittivity 7.28.", "Measured on ZnTe (sphalerite, F-43m): electronic permittivity 7.28.", "Measured on ZnTe (cubic, point group -43m, F-43m): refractive index 3.01 (single crystal, at 616 nm).", "Measured on ZnTe (cubic, F-43m): refractive index 2.99 (at 633 nm).", "Measured on ZnTe (cubic, point group -43m, F-43m): refractive index 3.06 (single crystal, at 589 nm)."], "structure": {"cell": {"a": 4.297, "c": 28.127}, "sites": [["Zn", "2a", 0, 0, 0], ["Zn", "2b", "1/3", "2/3", 0.1248], ["Zn", "2b", "1/3", "2/3", 0.3752], ["Zn", "2b", "1/3", "2/3", 0.7499], ["Te", "2a", 0, 0, 0.0936], ["Te", "2b", "1/3", "2/3", 0.2184], ["Te", "2b", "1/3", "2/3", 0.4687], ["Te", "2b", "1/3", "2/3", 0.8438]], "relaxed_in": "r²SCAN+rVV10", "starting_structure": "a guess, made by putting other elements into another crystal's structure, and relaxing or resizing it with learned potentials"}, "ground_state": {"method": "r²SCAN+rVV10", "program": "dft", "energy_above_hull_meV_per_atom": 0, "magnetic_order": "none"}, "notes_on_the_results": {"notes": ["Every transition is moved up by 0.45 eV, which without the coupling would make the least direct gap 2.33 eV, as in HSE06. The coupling narrows r²SCAN's least direct gap by 0.27 eV, to 1.61 eV, which the shift makes 2.06 eV. It narrows r²SCAN's band gap by 0.27 eV, and the same change turns the 2.33 eV in HSE06 into 2.06 eV.", "Up to 9 eV, the mean ε₂, smoothed, has a peak of 18 at 5.3 eV.", "Light of 589 nm lies above the direct gap, so the index there is the real part of a complex one, which we haven't tested and which can change fast with the wavelength. The mean index rises by 0.1915 from 656 to 486 nm, for an Abbe number of 10.7, which doesn't count, since the crystal absorbs at or near those wavelengths.", "Sunlight (AM1.5G) offers 13.3 mA/cm² above the band gap of 2.06 eV, of which a film 500 nm thick on a mirror, with no reflection at its front, absorbs 11.4. With only the radiative loss of a perfect absorber with that gap, a film's efficiency would be 18.5%.", "Without the coupling, by the same functional and shift, absorption would reach 1 per μm at 2.38 eV, which is 0.05 eV above its band gap of 2.33 eV; the index at 589 nm would be 2.98; a film's efficiency would be 14.3%."]}, "run_times": {"this_property": ["r²SCAN single point, 2 runs (16 atoms): 14 s (27 k-points) and 42 s (162 k-points) on 4 vCPUs (AMD EPYC).", "r²SCAN single point with band energies (16 atoms, 27 k-points, bands at 32 k-points): 18 s on 16 vCPUs (AMD EPYC).", "r²SCAN single point with band energies (16 atoms, 27 k-points, bands at 3 k-points): 12 s on 4 vCPUs (AMD EPYC).", "HSE06 single point with band energies (16 atoms, 27 k-points, bands at 2 k-points): 58 s on 16 vCPUs (AMD EPYC).", "r²SCAN+SOC single point with band energies (16 atoms, 27 k-points, with a search for the band edges over many further k-points): 23 s on 16 vCPUs (AMD EPYC).", "r²SCAN+SOC single point with independent-particle optics (16 atoms, 49 k-points, 3,136-point k-mesh for the optics, 160 empty bands): 96 min on 32 vCPUs (AMD EPYC).", "r²SCAN single point with independent-particle optics (16 atoms, 49 k-points, 3,136-point k-mesh for the optics, 80 empty bands): 8.0 min on 16 vCPUs (AMD EPYC).", "r²SCAN single point with independent-particle optics (16 atoms, 49 k-points, 80 empty bands): 15 min on 4 vCPUs (AMD EPYC).", "Together these used 55 vCPU-hours."]}}